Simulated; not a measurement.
{"formula": "RbPSe6", "space_group": "Pca2_1", "property": "relaxed structure and ground state", "method": {"name": "r²SCAN+rVV10", "program": "dft", "in_general": "The crystal is relaxed with density functional theory in a plane-wave PAW code, using r²SCAN+rVV10, with spin. That is r²SCAN, a meta-GGA functional, with the nonlocal rVV10 term for dispersion forces. DFT starts from a learned potential's guess (PET-MAD or PET-OMat) where that lies near the starting structure, and from the starting structure too where the guess goes far. A few collinear magnetic orders are tried wherever a moment survives, and the relaxation keeps the starting symmetry unless such an order lowers it. All this is at 0 K, for perfectly ordered crystals, without zero-point energy, spin–orbit coupling or a Hubbard U."}, "values": {"volume_Å3_per_atom": 28.82, "density_g_per_cm3": 4.25, "formation_energy_eV_per_atom": -0.418, "cohesive_energy_eV_per_atom": 2.99, "band_gap_eV": 2.11, "least_direct_gap_eV": 2.13, "magnetic_order": "none"}, "structure": {"cell": {"a": 11.792, "b": 6.852, "c": 11.414}, "sites": [["Rb", "4a", 0.1317, 0.185, 0], ["P", "4a", 0.1659, 0.7714, 0.3091], ["Se", "4a", 0.0833, 0.6735, 0.1348], ["Se", "4a", 0.1051, 0.2559, 0.6889], ["Se", "4a", 0.1246, 0.0749, 0.3384], ["Se", "4a", 0.1297, 0.9327, 0.6098], ["Se", "4a", 0.1354, 0.5629, 0.4477], ["Se", "4a", 0.1456, 0.7352, 0.7798]], "relaxed_in": "r²SCAN+rVV10", "starting_structure": "a measured one from the Crystallography Open Database", "before_relaxation": {"space_group": "Pca2_1", "cell": {"a": 11.776, "b": 6.858, "c": 11.46}, "sites": [["Rb", "4a", 0.1322, 0.19, 0], ["P", "4a", 0.166, 0.7753, 0.3067], ["Se", "4a", 0.0851, 0.679, 0.1334], ["Se", "4a", 0.103, 0.256, 0.6888], ["Se", "4a", 0.126, 0.0779, 0.3351], ["Se", "4a", 0.1291, 0.9362, 0.6114], ["Se", "4a", 0.1344, 0.5654, 0.4426], ["Se", "4a", 0.1461, 0.7378, 0.7781]]}}, "measured": ["Measured at an unlisted temperature: a = 11.776 Å, b = 6.858 Å and c = 11.460 Å (Chung et al., Inorganic Chemistry, 2004; COD 4310931). The relaxed volume is 0.3% smaller. In the measured cell, the relaxed fractional coordinates put every atom within 0.05 Å of its measured place."], "notes_on_the_results": {"notes": ["Relaxed RbPSe₆: space group Pca2_1, 32 atoms in the primitive cell, 28.82 Å³ per atom, 4.25 g/cm³", "Neighbours: Rb has 12 Se at 3.42 to 3.98 Å [3 more Se at 4.53 to 4.64 Å]. P has 4 Se (2 at 2.16, 1 at 2.26 and 1 at 2.31 Å). Se1 has 1 P at 2.31 Å, 1 Se at 2.36 Å (P–Se–Se 96°) and 2 Rb at 3.73 and 3.87 Å. Se2 and Se4 have 2 Se at 2.36 to 2.41 Å (102 to 103° apart) and 2 Rb at 3.42 to 3.81 Å. Se3 has 1 P at 2.16 Å and 3 Rb (1 at 3.50, 1 at 3.94 and 1 at 3.96 Å). Se5 has 1 P at 2.16 Å and 2 Rb at 3.64 and 3.82 Å. Se6 has 1 P at 2.26 Å, 1 Se at 2.37 Å (P–Se–Se 98°) and 1 Rb at 3.98 Å. The shortest Rb–P distance is 4.14 Å.", "Formation energy: −0.418 eV per atom, from bcc Rb (space group Im-3m), black P (space group Cmce; measured enthalpies usually start from red P or else from white P, which lies higher) and trigonal Se (space group P3_121).", "Magnetism: no moments survive from a start with parallel spins.", "Band gap (r²SCAN+rVV10): 2.11 eV, indirect, from a point near k = (0.5, 0.09, 0.27) to the zone-boundary point k = (0.5, 0, 0). At their nearest, the two edges' k-points lie 0.17 Å⁻¹ apart. The least direct gap is 2.13 eV, at a point near k = (0.35, 0.13, 0.04). Here k is in the reciprocal axes of the conventional cell."]}, "run_times": {"this_calculation": ["The learned potential PET-MAD, first guess at the structure, which DFT may not use (32 atoms): 13 s on 4 vCPUs (AMD EPYC).", "r²SCAN+rVV10 single point, 2 runs (32 atoms): 24 s (54 k-points) and 30 s (12 k-points, spin-polarised) on 16 vCPUs (AMD EPYC).", "r²SCAN+rVV10 relaxation (32 atoms, 12 k-points, 11 steps): 58 s on 16 vCPUs (AMD EPYC).", "r²SCAN+rVV10 single point with band energies, 6 runs (32 atoms, 12 k-points): from 26 s to 56 s (both of those: bands at 17 k-points) on 16 vCPUs, summing to 4.2 min.", "Together these used 99 vCPU-minutes."]}}